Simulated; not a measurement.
{"formula": "Na4OI2", "space_group": "I4/mmm", "property": "surface energy and band edges", "of": {"face": "(2 1 0)", "termination": "Na4OI2, with Na4OI2 at 1.04 Å beneath it as cut"}, "method": {"name": "r²SCAN on a slab, with HSE06 for the band edges that are marked so", "program": "dft", "known_error": "In our tests on ten faces, ionisation energies were on average 0.4 eV off in HSE06 and 0.8 in r²SCAN, and up to 1.1 and 1.7 too low (MgO), and seven faces' affinities 0.3 and 0.4 eV off on average, and up to 0.9 and 1.2; the surface energy is untested."}, "notes": ["The band edges are the crystal's own, and leave out the face's states in the gap.", "The cut breaks 16.9 Na–I (3.29 to 3.36 Å) and 3.6 Na–O (2.32 Å) bonds per nm², for the two new faces together.", "The slab is bare and stoichiometric. A learned potential (PET-OMat) chose its cut and starting positions, from which r²SCAN relaxed it, with its middle held. A reconstruction may have been missed.", "The values leave out spin–orbit coupling.", "The remaining notes are on the crystal's structure and ground state.", "The gap in r²SCAN is typically 20 to 30% too narrow, by our tests."], "values": {"surface_energy_J_per_m2": 0.38, "ionisation_energy_eV": 4.35, "electron_affinity_eV": 1.34, "ionisation_energy_hse06_eV": 5.06, "electron_affinity_hse06_eV": 1.4, "gap_at_face_eV": 2.09, "filled_surface_states_above_valence_top_eV": 0.65, "empty_surface_states_below_conduction_bottom_eV": 0.27, "tensile_surface_stress_averaged_over_directions_N_per_m": 0.1, "outer_atoms_move_out_from_slab_middle_A": {"Na": {"least": -0.25, "greatest": 0.2}, "O": -0.23, "I": 0.04}}, "structure": {"cell": {"a": 4.642, "c": 15.936}, "sites": [["Na", "4c", 0, 0.5, 0], ["Na", "4e", 0, 0, 0.142], ["O", "2a", 0, 0, 0], ["I", "4e", 0, 0, 0.348]], "relaxed_in": "r²SCAN", "starting_structure": "a measured one from the Crystallography Open Database", "slab": {"atoms": 105, "thickness_A": 15.6, "surface_cell": {"a": 10.38, "b": 15.94, "gamma": 90.0}}}, "ground_state": {"method": "r²SCAN", "program": "dft", "energy_above_hull_meV_per_atom": 0, "magnetic_order": "none"}, "run_times": {"this_property": ["The learned potential PET-OMat, first guess at the structure, which DFT may not use (7 atoms): 12 s on 4 vCPUs (AMD EPYC).", "The learned potential PET-OMat, screening and relaxations of candidate slabs, 3 runs (at most 128 atoms): from 34 s (1 face) to 3.4 min (13 faces) on 16 vCPUs (AMD EPYC), summing to 4.7 min.", "r²SCAN relaxation in a fixed cell (14 atoms, 16 k-points, cell with vacuum, 3 steps): 18 s on 4 vCPUs (Intel Xeon).", "r²SCAN relaxation in a fixed cell, 5 runs (cell with vacuum): from 6 s (21 atoms, 16 k-points, 2 steps) to 2.0 min (105 atoms, 4 k-points, 4 steps) on 16 vCPUs (Intel Xeon), summing to 4.5 min.", "r²SCAN single point, 8 runs: from 6 s (14 atoms, 9 k-points, cell with vacuum) to 72 s (35 atoms, 10 k-points, cell with vacuum) on 4 vCPUs, summing to 3.1 min.", "r²SCAN single point, 4 runs (cell with vacuum): from 32 s (70 atoms, 2 k-points) to 99 s (105 atoms, 4 k-points) on 16 vCPUs (Intel Xeon), summing to 4.0 min.", "r²SCAN single point with band energies, 3 runs (cell with vacuum): from 12 s (21 atoms, 25 k-points, bands at 17 k-points) to 3.6 min (105 atoms, 4 k-points, bands at 12 k-points) on 16 vCPUs (Intel Xeon), summing to 6.9 min.", "r²SCAN single point with band energies, 2 runs (7 atoms, bands at 1 k-point): 6 s (32 k-points) and 7 s (75 k-points) on 4 vCPUs (Intel Xeon).", "HSE06 single point (7 atoms, 32 k-points): 8 s on 16 vCPUs (AMD EPYC).", "HSE06 single point, 3 runs (cell with vacuum): from 16 s (14 atoms, 9 k-points) to 3.6 min (70 atoms, 2 k-points) on 16 vCPUs (Intel Xeon), summing to 4.6 min.", "Together these used 6.9 vCPU-hours.", "These runs were for 3 cuts of its faces together."]}}